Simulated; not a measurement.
{"formula": "NaPb2IO6", "space_group": "P2_1/c", "property": "dielectric response", "method": {"name": "r²SCAN perturbation theory, at 0 K", "program": "dft", "known_error": "In our tests of r²SCAN on salts of Pb or Bi, without spin–orbit coupling, the static permittivity was typically 17% from the measured one and up to 68% (12 crystals), and no electronic permittivity under 10 was compared with a measurement."}, "notes": ["The indices and the reflectance, at normal incidence, hold well below the gap and above the vibrations, and the polarisability is by Clausius and Mossotti's relation. A single permittivity is a mean over directions, and the single index and the reflectance follow from the mean electronic permittivity. The principal indices are listed lowest first, and the birefringence is their spread.", "Tensors have x along a and y in the plane of a and b, and a Born tensor is that of the atom at its site's listed position, with a row for each direction of the field. An element's sites are numbered in the structure's order.", "The listed frequencies are harmonic, at Γ and transverse, with each degenerate set given once. Stability away from Γ wasn't calculated.", "The remaining notes are on the crystal's structure and ground state.", "The gap in r²SCAN is typically 20 to 30% too narrow, by our tests.", "With spin–orbit coupling a gap in r²SCAN is usually too narrow, so it needn't be nearer the real one than the gap without."], "structure": {"cell": {"a": 6.023, "b": 5.687, "c": 10.15, "beta": 125.73}, "sites": [["Na", "2a", 0, 0, 0], ["Pb", "4e", 0.2652, 0.0142, 0.7589], ["I", "2d", 0.5, 0, 0.5], ["O", "4e", 0.2077, 0.0363, 0.2796], ["O", "4e", 0.3233, 0.2057, 0.5577], ["O", "4e", 0.3306, 0.7373, 0.5204]], "relaxed_in": "r²SCAN", "starting_structure": "a calculated one from the Materials Project"}, "values": {"static_permittivity": 37.6, "electronic_permittivity": 4.49, "ionic_permittivity": 33.1, "refractive_index": 2.12, "principal_refractive_indices": [2.074, 2.12, 2.16], "birefringence": 0.086, "reflectance_below_the_gap": 0.129, "electronic_polarisability_Å3_per_formula_unit": 18.1, "static_permittivity_tensor": [[27.5, 0, -4.9], [0, 55.6, 0], [-4.9, 0, 29.8]], "electronic_permittivity_tensor": [[4.35, 0, -0.08], [0, 4.66, 0], [-0.08, 0, 4.45]], "born_charges_e": [{"site": "Na", "mean": 1.3, "tensor": [[1.34, 0.01, 0.09], [-0.04, 1.25, 0], [-0.05, 0.02, 1.3]]}, {"site": "Pb", "mean": 3.43, "tensor": [[3.36, 0.15, -0.23], [0.25, 3.66, -0.12], [0.05, -0.02, 3.26]]}, {"site": "I", "mean": 4.84, "tensor": [[4.34, -0.86, 0.44], [0.03, 5.2, -0.49], [-1.01, 0.24, 4.98]]}, {"site": "O1", "mean": -2.14, "tensor": [[-2.01, -0.12, -0.46], [-0.14, -2.25, 0.33], [-0.33, 0.17, -2.15]]}, {"site": "O2", "mean": -2.16, "tensor": [[-2.35, 0.01, 0.43], [-0.08, -2.12, -0.23], [0.66, -0.25, -2.01]]}, {"site": "O3", "mean": -2.19, "tensor": [[-1.83, 0.03, -0.02], [-0.1, -2.52, 0.24], [0.16, 0.26, -2.23]]}], "infrared_active_frequencies_cm-1": [49, 56, 62, 66, 67, 87, 107, 116, 153, 190, 190, 215, 216, 230, 231, 268, 272, 288, 302, 305, 325, 387, 391, 399, 405, 409, 471, 628, 632, 643, 651, 660, 681], "permittivity_that_each_adds": [1.4, 1.58, 5.0, 0.69, 13.0, 4.61, 0.16, 2.3, 0.09, 0.46, 0.23, 0.12, 0.46, 0.35, 0.11, 0.02, 0.03, 0.03, 0.0, 0.09, 0.06, 0.61, 0.42, 0.5, 0.25, 0.03, 0.03, 0.04, 0.13, 0.16, 0.12, 0.08, 0.01], "other_optical_frequencies_cm-1": [44, 49, 53, 63, 74, 78, 93, 133, 149, 150, 190, 202, 378, 383, 401, 411, 419, 458, 587, 603, 605, 649, 702, 705], "highest_polar_longitudinal_frequency_cm-1": 706}, "ground_state": {"method": "r²SCAN", "program": "dft", "energy_above_hull_meV_per_atom": 0, "magnetic_order": "none"}, "notes_on_the_results": {"notes": ["Of the 33.1 that the ions add to the mean permittivity, 13.0 comes from the vibration at 67 cm⁻¹ (kinetic energy 35% Pb, 33% O and 30% I), 5.00 from that at 62 cm⁻¹ (39% O, 33% I and 23% Pb) and 4.61 from that at 87 cm⁻¹ (40% Pb, 34% I and 23% O). The lowest vibration that adds 0.1 or more is at 49 cm⁻¹ (94% Pb), and adds 1.40. The polar vibrations' mean frequency, weighted by what each adds and taken over inverse squares, is 73 cm⁻¹.", "The lowest optical vibration's kinetic energy is 97% Pb, and the highest one's 100% O.", "The structure's symmetry forbids piezoelectricity."]}, "run_times": {"this_property": ["r²SCAN DFPT Γ-point phonons, permittivity and Born charges with their ground state (20 atoms, 36 k-points, further k-points of its own for the field's response): 48 s on 16 vCPUs (AMD EPYC).", "r²SCAN DFPT Γ-point phonons with their ground state (20 atoms, 144 k-points): 2.1 min on 16 vCPUs (AMD EPYC).", "Together these used 46 vCPU-minutes."]}}